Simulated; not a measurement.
{"formula": "B4PoO8", "space_group": "C2/c", "property": "refractive index and optical absorption", "method": {"name": "r²SCAN by independent particles, moved to HSE06's gap, without excitons, local fields, phonons or spin–orbit coupling", "program": "dft", "known_error": "In our tests on 54 crystals with direct gaps over 1.2 eV, it missed the refractive index measured below the gap by 3% on average, while Abbe numbers were about a quarter too high, and absorption near the edge was often only half the measured."}, "notes": ["If p, d or f levels of Po form a band edge, spin–orbit coupling mixes them, which can brighten a weak or forbidden transition, though not one that parity forbids.", "The onsets share the error of HSE06's gap. We have no test against measurement on compounds of Po or At, and in our tests on 56 of Tl, Pb or Bi, HSE06 without spin–orbit coupling missed the measured gap by 0.5 eV on average, and was usually too wide.", "Coordinates of k are in the reciprocal axes of the conventional cell.", "The remaining notes are on the crystal's structure and ground state.", "Nearly all the compounds of Po from which the hull is built are copies of like elements' compounds, so a missing competing phase is likelier than usual.", "Without spin–orbit coupling, the gap in r²SCAN of a compound of Pb, Bi or Po can be far wider than the real one, as it is in PbTe and Bi₂Te₃.", "With spin–orbit coupling a gap in r²SCAN is usually too narrow, so it needn't be nearer the real one than the gap without."], "caution": "Some of these results are doubtful; see the notes after them.", "values": {"refractive_index_at_long_wavelengths": 1.95, "electronic_permittivity": 3.81, "refractive_index_at_589_nm": 1.98, "refractive_index_at_589_nm_by_polarisation": {"along b": 1.94, "at 30° from a": 1.98, "at 55° from c": 2.03}, "birefringence_at_long_wavelengths": 0.09, "birefringence_at_589_nm": 0.097, "abbe_number": 42, "onset_of_direct_absorption_at_1_per_μm_eV": 5.61, "onset_above_band_gap_eV": 0.19, "onset_of_direct_absorption_at_10_per_μm_eV": 5.91, "direct_absorption_at_589_nm_per_μm": 0, "efficiency_of_an_ideal_solar_cell_0.5_μm_thick_by_direct_absorption_percent": 0.0}, "structure": {"cell": {"a": 15.864, "b": 4.24, "c": 7.359, "beta": 114.6}, "sites": [["B", "8f", 0.1406, 0.1828, 0.4933], ["B", "8f", 0.1956, 0.3036, 0.202], ["Po", "4e", 0, 0.5974, 0.25], ["O", "8f", 0.0506, 0.2717, 0.487], ["O", "8f", 0.1325, 0.3068, 0.3006], ["O", "8f", 0.1564, 0.1484, 0.0127], ["O", "8f", 0.2161, 0.3546, 0.667]], "relaxed_in": "r²SCAN", "starting_structure": "a guess, made by putting other elements into another crystal's structure, with its cell estimated from like compounds, by learned potentials and a fit to DFT's volumes"}, "ground_state": {"method": "r²SCAN", "program": "dft", "energy_above_hull_meV_per_atom": 0, "magnetic_order": "none"}, "notes_on_the_results": {"notes": ["Every transition is moved up by 1.06 eV, which makes the least direct gap 5.60 eV, as in HSE06. The band gap in HSE06 is 5.42 eV, and without phonons nothing is absorbed between the two.", "The transition across r²SCAN's least direct gap, at the zone-boundary point k = (0.5, 0.5, −0.5), is weak: its Kane energy 2|p|²/m is 0.23 eV, as a mean over polarisations. The first transition at that point whose mean Kane energy is 1 eV or more lies 0.48 eV higher.", "The polarisations' onsets lie close together: their spread, from where one reaches 1 per μm to where all do, is 0.05 eV.", "Up to 13 eV, the mean ε₂, smoothed by 0.1 eV, has a peak of 6.5 at 7.5 eV.", "Spin–orbit coupling, which is left out, narrows the least direct gap by 1.17 eV, and may move the onsets by as much."]}, "run_times": {"this_property": ["HSE06 single point with band energies (26 atoms, 36 k-points, bands at 4 k-points): 19 s on 16 vCPUs (Intel Xeon).", "r²SCAN single point with independent-particle optics, 2 runs (26 atoms, 80 k-points): 34 s (1 k-point for the optics, 41 empty bands) and 15 min (59 empty bands, k·p interpolation between the k-points) on 4 vCPUs (Intel Xeon).", "Together these used 66 vCPU-minutes."]}}